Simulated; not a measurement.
{"formula": "Ba4Ag", "space_group": "I4/m", "property": "magnetic ground state among collinear orders", "method": {"name": "r²SCAN", "program": "dft", "known_error": "On metals with no moment on V to Ni or in an f shell in our tests, it told rightly whether a magnet has a net moment or is an antiferromagnet in 4 of 7, gave moments to 7 of 18 that have no magnetic order, and made weak magnets' moments several times too large. Its competing phases and elements may have used any of our builds. Put on one zero, their energies agreed within 0.13 meV per atom in nine of ten, but about one magnetic run in fifty ended in another state."}, "notes": ["The moments are spins alone, and a site's is that within a sphere whose radius is about 0.4 of its atom's shortest bond."], "caution": "Some of these results are doubtful; see the notes after them.", "values": {"magnetic_order": "antiferromagnetic", "kind_of_order_is_decided_in_this_method": true, "net_moment_μB_per_formula_unit": 0.0, "site_moments_μB": {"Ba": [0.05, -0.05], "Ag": [0.06, -0.06]}}, "structure": {"cell": {"a": 10.997, "c": 4.292}, "sites": [["Ba", "8h", 0.2481, 0.4424, 0], ["Ag", "2a", 0, 0, 0]], "relaxed_in": "r²SCAN", "starting_structure": "a calculated one from the Alexandria database"}, "ground_state": {"method": "r²SCAN", "program": "dft", "energy_above_hull_meV_per_atom": 14}, "notes_on_the_results": {"notes": ["By their coarse meshes of k-points, the list's energies can be several meV off.", "Spins are parallel out to 4.29 Å, and opposed in all of the Ag–Ag pairs at 8.07 Å and in none at 8.58 Å. The spins form alternating (100) layers, 5.5 Å apart. Only some starts reach its moments, and DFT often gives such a metal moments that the real one lacks, so this one's may not be real.", "This is the lowest state found from seven collinear starts. The list's distances and energies, per Ag, are from rougher runs with fewer k-points, on the structure relaxed from parallel spins. With the two compared states relaxed and with the full k-points, this state lies 59 meV per Ag below the state that is the list's zero. Most of the moment lies outside the spheres of the atoms that count as magnetic, so these energies aren't couplings between those atoms' spins."]}}